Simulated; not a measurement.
{"formula": "ScPd5Ag2", "space_group": "I4/mmm", "property": "orbital make-up of the electronic states", "method": {"name": "r²SCAN, with Löwdin's projections of the states", "program": "our DFT code", "known_error": "In our tests on 61 crystals, our DFT code and VASP agreed within 0.05 eV on a centre and 1 point on a share nine times in ten, but another choice of orbitals often changes a share by 10 to 60% of itself, and typically moves a centre by 0.1 eV, or by 0.3 for an early metal's d and 0.7 for a metal's p."}, "notes": ["Our DFT code projects the states on free atoms' orbitals, made orthogonal by Löwdin's method, and our own script averages over energy, so counts and shares are approximate.", "A shell's centre is the mean energy of the middle 80% of its filled states, over all its element's atoms, and its marks are the means around their 10% and 90% points. Its count includes its share of the bonds, so a formally empty shell has one too.", "Energies are from the Fermi level, and states are counted down to −12 eV, or −17 for Sc 3d. A shell may have gaps between its marks, so its centre is a mean and needn't be a level. Weight in a distant band can pull a mark far out, and the centre too.", "Densities of states are of both spins, and are converged to about 5%, except beside narrow peaks and in dips. Those at the Fermi level are averaged over about 0.1 eV, so beside a steep edge they take in its tail.", "The rest of the states lies in shells that aren't named, such as most elements' outer s, or in no orbital, as between the atoms. Most metals' empty p shells aren't projected on, so their neighbours' counts and shares take in part of that weight.", "The d shell of Sc is wide enough to take in part of the neighbours' states, so its weight in the filled states and at the Fermi level can be too high."], "values": {"filled_shells": {"Sc 3d": {"electrons_per_atom": 1.6, "centre_eV": -2.63, "lower_mark_eV": -4.4, "upper_mark_eV": -0.7}, "Pd 4d": {"electrons_per_atom": 9.4, "centre_eV": -2.45, "lower_mark_eV": -4.3, "upper_mark_eV": -0.8}, "Ag 4d": {"electrons_per_atom": 9.8, "centre_eV": -4.37, "lower_mark_eV": -5.5, "upper_mark_eV": -2.3}}, "states_at_the_fermi_level_per_eV_per_atom": 0.39, "mean_states_per_eV_per_atom_in_ranges_from_the_fermi_level": {"−1.5 to 0 eV": 1.25, "−0.3 to 0 eV": 0.76, "0 to 0.3 eV": 0.24, "0 to 1.5 eV": 0.31}, "shares_at_the_fermi_level_percent": {"Pd 4d": 56, "Sc 3d": 10, "Ag 4d": 4, "the rest": 31}, "states_at_the_fermi_level_per_eV_per_atom_of_its_element": {"Sc 3d": 0.3, "Pd 4d": 0.35, "Ag 4d": 0.055}}, "structure": {"cell": {"a": 4.027, "c": 15.673}, "sites": [["Sc", "2a", 0, 0, 0], ["Pd", "2b", 0, 0, 0.5], ["Pd", "8g", 0, 0.5, 0.1224], ["Ag", "4e", 0, 0, 0.2505]], "relaxed_in": "r²SCAN", "starting_structure": "a calculated one from the Alexandria database"}, "ground_state": {"method": "r²SCAN", "program": "our DFT code", "energy_above_hull_meV_per_atom": 0, "magnetic_order": "none"}, "notes_on_the_results": {"notes": ["Within 1.5 eV of the Fermi level the density of states, per eV and atom and averaged over about 0.1 eV, is highest (2.29) at −1.35 eV. Within 1.5 eV of the Fermi level it is lowest (0.15) at +0.40 eV."]}, "run_times": {"this_property": ["Our DFT code, r²SCAN single point with density of states (8 atoms, 9×9×9 k-mesh, 17×17×17 k-mesh for the density of states): 56 s on 16 vCPUs (AMD EPYC)."]}}